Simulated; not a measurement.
{"formula": "HgP2H4", "space_group": "Cc", "property": "refractive index and optical absorption", "method": {"name": "r²SCAN by independent particles, moved to HSE06's gap, without excitons, local fields, phonons or spin–orbit coupling", "program": "dft", "known_error": "In our tests on three crystals of molecules or rare-gas atoms the refractive index was 6 to 9% too high, partly because their relaxed cells are denser than the measured ones."}, "notes": ["Local fields, which are strong in a molecule or a molecular ion, would lower the index most along its bonds, and can halve the birefringence. If p, d or f levels of Hg form a band edge, spin–orbit coupling mixes them, which can brighten a weak or forbidden transition, though not one that parity forbids, and can shrink the spread between polarisations.", "The onsets rest on HSE06's gap, which is too narrow in such crystals, and leave out excitons, which lower a real edge and so take back much of that error, or reverse it. In our two tests, that gap lay 0.3 and 0.4 eV above the measured edge of absorption.", "Coordinates of k are in the reciprocal axes of the conventional cell.", "The remaining notes are on the crystal's structure and ground state.", "In a crystal of molecules, the gap in r²SCAN was typically 35 to 45% narrower than by G₀W₀ in our tests."], "caution": "Some of these results are doubtful; see the notes after them.", "structure": {"cell": {"a": 5.644, "b": 14.16, "c": 6.767, "beta": 106.78}, "sites": [["Hg", "4a", 0, 0.0498, 0], ["P", "4a", 0.0027, 0.3228, -0.007], ["P", "4a", 0.1021, 0.1893, 0.4737], ["H", "4a", -0.0372, 0.3532, 0.786], ["H", "4a", 0.0224, 0.4168, 0.0704], ["H", "4a", 0.1039, 0.2898, 0.4856], ["H", "4a", 0.148, 0.1791, 0.6905]], "relaxed_in": "r²SCAN", "starting_structure": "a calculated one from the Alexandria database"}, "values": {"refractive_index_at_long_wavelengths": 2.06, "electronic_permittivity": 4.26, "refractive_index_at_589_nm": 2.19, "refractive_index_at_589_nm_by_polarisation": {"nearly perpendicular to the ab plane": 2.09, "along b": 2.11, "at 6° from a": 2.36}, "birefringence_at_long_wavelengths": 0.203, "birefringence_at_589_nm": 0.27, "abbe_number": 11, "onset_of_direct_absorption_at_1_per_μm_eV": 3.37, "onset_above_band_gap_eV": 0.08, "onset_of_direct_absorption_at_10_per_μm_eV": 3.71, "direct_absorption_at_589_nm_per_μm": 0, "efficiency_of_an_ideal_solar_cell_0.5_μm_thick_by_direct_absorption_percent": 1.8}, "ground_state": {"method": "r²SCAN", "program": "dft", "energy_above_hull_meV_per_atom": 46, "magnetic_order": "none"}, "notes_on_the_results": {"notes": ["Every transition is moved up by 0.48 eV, which makes the least direct gap 3.37 eV, as in HSE06. The band gap in HSE06 is 3.29 eV, and without phonons nothing is absorbed between the two.", "The transition across r²SCAN's least direct gap, at a point near k = (0.5, 0.5, −0.1), is weak: its Kane energy 2|p|²/m is 0.89 eV, as a mean over polarisations. The first transition at that point whose mean Kane energy is 1 eV or more lies 0.53 eV higher.", "Some polarisation reaches 1 per μm at 3.37 eV, and at 3.52 eV all of them do, a spread of 0.15 eV. The first polarisation lies nearly perpendicular to the bc plane and the last at 3° from c, 81° apart.", "Up to 10 eV, the mean ε₂, smoothed by 0.1 eV, has a peak of 6.8 at 4.6 eV.", "Spin–orbit coupling, which is left out, narrows the least direct gap by 0.07 eV, and may move the onsets by as much.", "The remaining notes are on the crystal's structure and ground state.", "The crystal's relaxation moved far from the starting structure.", "Started from a learned potential's guess instead, DFT relaxes the crystal into another form, with space group Cc and 17.55 Å³ per atom, which is 4 meV per atom lower."]}, "run_times": {"this_property": ["HSE06 single point with band energies (14 atoms, 36 k-points, bands at 4 k-points): 20 s on 16 vCPUs (Intel Xeon).", "r²SCAN single point with independent-particle optics (14 atoms, 80 k-points, 86 bands, k·p interpolation between the k-points): 64 s on 4 vCPUs (Intel Xeon).", "r²SCAN single point with independent-particle optics (14 atoms, 80 k-points, 1 k-point for the optics, 25 empty bands): 28 s on 4 vCPUs (Intel Xeon).", "Together these used 11 vCPU-minutes."]}}